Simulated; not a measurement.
{"material": "amorphous Hf₃₆La₂₇Al₂₀Lu₁₇ oxynitride with 11% N", "family": "amorphous high-κ oxides", "design": {"base": "Hf", "second": "Lu", "second_percent": 17, "third": "Al", "third_percent": 20, "fourth": "La", "fourth_percent": 27, "nitrogen": 11}, "nominal_atomic_percent": {"Al": 7.71, "Hf": 13.89, "La": 10.41, "Lu": 6.56, "N": 6.76, "O": 54.67}, "method": "One cell of this glass, which learned potentials quenched from the melt and DFT then relaxed. One cell's values scatter about the glass's. Springs kept the hot anions from pairing. So fast a quench leaves more disorder than a real glass has, and the composition may really crystallise or unmix. VASP then calculated the cells in r²SCAN+rVV10 at one k-point, without spin. A cell counts as relaxed if no force is over 0.15 eV/Å. A learned potential proposes how the ions follow a strain or a field, and directions in which it slides are pinned. That can leave one cell's modulus a fifth too high. The moduli are Voigt's averages, an upper bound. Neighbours are counted within 1.32 times the cation's usual distance to its three nearest anions, and their means are over the cations. The mean bond length averages each kind of bond's median. The formation energy is from the elements' crystals and molecules, whose runs had their own cutoff and k-meshes, with no correction. The electrons' responses are plain r²SCAN's. The spectrum is of independent electrons on a finer mesh, with the empty bands raised by HSE06's shift. Tauc's line is fitted where α is 30,000 to 200,000 per cm, and no gap is given where it ends well below the cells' lowest transitions. The index is at 633 nm, from ε∞ in a finite field, with that spectrum's dispersion.", "check_against_measurements": {"summary": "Against measurements on dense films and bulk glasses of oxides and oxynitrides, this method's mean error, and its root-mean-square error in a change, were: density 1% low and 5% (45 cases); Young's modulus 18% low and 21% (29 cases); index 1% high and 3% (34 cases); dielectric constant κ 3% low and 37% (76 cases); Tauc gap 13% low and 23% (31 cases, and 1 with no value). Over amorphous materials of all sorts, they were 1% high and 2% for 50 bond lengths, and 1% high and 13% for 53 coordination numbers. No formation energy or thermal conductivity was compared.", "properties": {"density": {"bar": "met", "least_change_taken_as_resolved": "12%"}, "Young's modulus": {"bar": "missed, with an error in a change of 21% (23% among films), against a bar of 11% and 64% for predicting no change", "least_change_taken_as_resolved": "26%"}, "refractive index": {"bar": "missed, with an error in a change of 4.1% among films, against a bar of 3.5% and 19% for predicting no change", "least_change_taken_as_resolved": "7%"}, "dielectric constant κ": {"bar": "missed, with an error in a change of 37% (45% among films), against a bar of 15% and 90% for predicting no change", "least_change_taken_as_resolved": "57%"}, "Tauc gap": {"bar": "missed, with an error in a change of 23%, against a bar of 9% and 39% for predicting no change", "least_change_taken_as_resolved": "26%"}, "mean bond length": {"bar": "missed, with an error in a change of 2.7% among films, against a bar of 2% and 22% for predicting no change", "least_change_taken_as_resolved": "4%"}, "mean coordination number": {"bar": "missed, with an error in a change of 13% (15% among films), against a bar of 10% and 69% for predicting no change", "least_change_taken_as_resolved": "17%"}}}, "atoms_in_the_cell": {"Al": 8, "Hf": 14, "La": 10, "Lu": 7, "N": 7, "O": 55}, "density_g_per_cm3": 7.363, "youngs_modulus_gpa": 131.111, "mean_coordination": 5.923, "mean_bond_length_angstrom": 2.219, "formation_energy_ev_per_atom": -3.411, "static_dielectric_constant": 19.065, "refractive_index": 2.039, "tauc_gap_ev": 4.217, "bulk_modulus_gpa": 105.416, "shear_modulus_gpa": 50.712, "electronic_dielectric_constant": 4.02, "hse06_gap_between_levels_at_gamma_ev": 4.236, "failures": [], "structure_from_the_learned_potential": {"cubic_cell_side_angstrom": 11.305, "positions_angstrom": {"Al": [[9.499, 0.4, 3.47], [0.64, 1.041, 0.716], [8.238, 8.083, 6.589], [6.315, 6.126, 7.29], [1.187, 1.159, 3.453], [1.23, 7.438, 10.547], [7.192, 3.205, 7.717], [9.77, 1.47, 6.351]], "Hf": [[4.365, 7.241, 9.215], [7.431, 11.158, 7.565], [3.121, 10.118, 0.064], [7.798, 2.859, 1.288], [2.199, 8.927, 7.767], [5.317, 4.602, 2.202], [1.409, 3.397, 6.354], [4.789, 0.774, 2.165], [9.214, 4.915, 6.54], [5.015, 8.053, 1.741], [7.376, 10.067, 4.278], [2.579, 9.642, 3.166], [1.567, 6.656, 2.053], [10.276, 5.622, 0.064]], "La": [[7.997, 11.05, 0.042], [2.013, 1.019, 8.58], [10.251, 3.941, 3.354], [4.155, 11.24, 5.8], [7.093, 2.336, 4.54], [10.07, 2.444, 9.648], [2.347, 3.991, 10.802], [3.703, 6.859, 5.344], [10.906, 7.361, 4.908], [10.661, 9.354, 1.371]], "Lu": [[2.505, 3.759, 3.398], [4.069, 3.871, 7.952], [6.424, 5.277, 10.446], [7.229, 6.496, 3.972], [8.632, 7.704, 9.441], [5.608, 1.849, 10.392], [0.475, 6.042, 8.196]], "N": [[8.707, 0.333, 5.151], [6.462, 6.907, 8.936], [2.179, 7.259, 9.08], [6.539, 1.152, 1.341], [9.415, 6.817, 7.309], [4.197, 9.975, 1.933], [7.234, 4.209, 2.855]], "O": [[5.83, 0.254, 3.906], [1.548, 10.875, 1.199], [8.027, 2.202, 10.66], [8.72, 8.561, 4.937], [10.325, 0.398, 0.383], [6.074, 3.588, 8.969], [4.014, 0.634, 0.155], [1.2, 5.908, 0.208], [4.069, 8.54, 7.558], [10.848, 7.312, 9.999], [6.499, 8.416, 3.103], [4.571, 5.868, 7.253], [10.665, 6.843, 1.706], [4.421, 2.757, 2.905], [1.671, 8.429, 0.601], [5.917, 3.612, 0.472], [8.959, 1.953, 2.801], [9.107, 0.9, 7.912], [3.091, 4.992, 1.79], [0.083, 1.934, 7.092], [8.653, 10.398, 2.609], [3.432, 9.234, 4.852], [6.371, 10.216, 6.08], [7.022, 4.598, 6.548], [8.211, 9.293, 7.887], [0.914, 5.422, 3.472], [11.252, 4.879, 6.355], [2.248, 10.14, 9.53], [8.461, 5.926, 10.713], [3.331, 7.569, 2.719], [1.008, 1.917, 10.539], [11.099, 4.581, 9.799], [3.103, 2.197, 6.771], [1.186, 2.204, 1.989], [8.821, 3.696, 8.126], [0.944, 2.579, 4.486], [6.601, 1.778, 6.866], [3.696, 2.466, 9.528], [6.52, 0.122, 9.317], [4.188, 5.344, 9.922], [9.268, 2.996, 5.48], [11.197, 0.027, 3.389], [0.916, 8.417, 3.227], [6.763, 7.211, 5.98], [5.197, 5.852, 3.846], [9.723, 3.895, 0.995], [2.155, 10.74, 6.891], [2.777, 4.567, 5.335], [1.935, 4.263, 8.172], [9.187, 5.692, 4.582], [4.424, 8.44, 10.973], [1.231, 7.608, 6.524], [5.75, 6.286, 1.049], [8.889, 9.009, 11.137], [2.745, 0.365, 3.73]]}}, "structure_relaxed_by_dft": {"cubic_cell_side_angstrom": 11.246, "positions_angstrom": {"Al": [[9.437, 0.384, 3.503], [0.641, 1.046, 0.727], [8.221, 8.045, 6.541], [6.276, 6.105, 7.228], [1.165, 1.14, 3.463], [1.241, 7.417, 10.504], [7.159, 3.166, 7.673], [9.709, 1.452, 6.347]], "Hf": [[4.351, 7.225, 9.143], [7.393, 11.088, 7.487], [3.103, 10.064, 0.058], [7.77, 2.849, 1.286], [2.168, 8.889, 7.709], [5.277, 4.595, 2.174], [1.376, 3.366, 6.334], [4.763, 0.766, 2.149], [9.152, 4.891, 6.505], [4.985, 8.007, 1.734], [7.304, 9.985, 4.237], [2.539, 9.613, 3.132], [1.565, 6.616, 2.062], [10.232, 5.59, 0.082]], "La": [[7.947, 10.998, 11.241], [1.994, 1.011, 8.543], [10.198, 3.913, 3.341], [4.126, 11.168, 5.781], [7.001, 2.33, 4.504], [10.016, 2.454, 9.636], [2.355, 3.998, 10.681], [3.644, 6.828, 5.296], [10.852, 7.301, 4.881], [10.577, 9.301, 1.393]], "Lu": [[2.505, 3.695, 3.388], [4.063, 3.826, 7.786], [6.391, 5.246, 10.367], [7.224, 6.448, 3.887], [8.617, 7.665, 9.388], [5.569, 1.845, 10.321], [0.454, 6.027, 8.147]], "N": [[8.647, 0.306, 5.185], [6.457, 6.888, 8.869], [2.177, 7.222, 9.026], [6.523, 1.135, 1.331], [9.432, 6.795, 7.267], [4.184, 9.933, 1.925], [7.225, 4.216, 2.839]], "O": [[5.808, 0.238, 3.887], [1.536, 10.821, 1.229], [7.947, 2.225, 10.583], [8.696, 8.509, 4.889], [10.268, 0.405, 0.373], [6.027, 3.569, 8.897], [3.963, 0.657, 0.16], [1.191, 5.887, 0.22], [4.049, 8.561, 7.524], [10.794, 7.294, 9.986], [6.482, 8.397, 3.058], [4.533, 5.888, 7.224], [10.594, 6.759, 1.754], [4.459, 2.748, 2.942], [1.685, 8.392, 0.625], [5.865, 3.587, 0.473], [8.903, 1.926, 2.81], [9.023, 0.938, 7.916], [3.098, 4.967, 1.787], [0.077, 1.908, 7.107], [8.607, 10.347, 2.608], [3.393, 9.19, 4.824], [6.33, 10.11, 6.042], [6.959, 4.56, 6.501], [8.23, 9.261, 7.833], [0.954, 5.39, 3.51], [11.187, 4.841, 6.303], [2.189, 10.083, 9.487], [8.42, 5.888, 10.673], [3.296, 7.548, 2.713], [1.011, 1.924, 10.5], [11.046, 4.57, 9.745], [3.086, 2.122, 6.694], [1.177, 2.202, 2.007], [8.77, 3.697, 8.096], [0.892, 2.557, 4.483], [6.512, 1.765, 6.81], [3.675, 2.455, 9.421], [6.461, 0.108, 9.237], [4.169, 5.341, 9.879], [9.213, 2.969, 5.475], [11.131, 11.243, 3.395], [0.893, 8.368, 3.22], [6.768, 7.159, 5.925], [5.16, 5.874, 3.785], [9.704, 3.83, 0.976], [2.091, 10.688, 6.838], [2.837, 4.472, 5.359], [1.932, 4.232, 8.123], [9.147, 5.64, 4.555], [4.412, 8.409, 10.914], [1.286, 7.526, 6.449], [5.751, 6.263, 1.026], [8.823, 8.956, 11.116], [2.745, 0.392, 3.706]]}}, "run_times": ["melt and quench on the learned potential PET-MAD-S 1.6 (with VASP's single points, to correct its pressure), 6 runs (99 to 101 atoms): 7,133 to 8,996 s each on 4 vCPUs (AMD EPYC).", "r²SCAN+rVV10 relaxation in VASP, 6 runs (99 to 101 atoms): 2,982 to 6,614 s each on 16 vCPUs (AMD EPYC).", "r²SCAN response to a field in VASP, 4 runs (99 to 101 atoms): 1,639 to 5,977 s each on 16 vCPUs (AMD EPYC, Intel Xeon).", "r²SCAN+rVV10 force constants in VASP, 4 runs (99 to 101 atoms): 990 to 2,693 s each on 16 vCPUs (AMD EPYC).", "r²SCAN+rVV10 elastic constants in VASP, 6 runs (99 to 101 atoms): 1,784 to 3,655 s each on 16 vCPUs (AMD EPYC, Intel Xeon).", "HSE06 levels in VASP, 4 runs (99 to 101 atoms): 401 to 785 s each on 16 vCPUs (AMD EPYC, Intel Xeon).", "r²SCAN optical spectrum in VASP, 4 runs (99 to 101 atoms): 1,084 to 1,479 s each on 16 vCPUs (AMD EPYC, Intel Xeon)."]}